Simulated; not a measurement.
{"film": "amorphous In–Ga–Zn oxide (In:Ga:Zn = 3:1:2)", "defect": "one H in an oxygen vacancy", "method": "Plane-wave PAW DFT in VASP 6.6.1, with the potentials In_d, Ga_d_GW, Zn, O and H, at 450 eV, in a periodic amorphous cell of about 72 metal atoms, made self-consistent at the one k-point (¼, ¼, ¼). Each run begins with a rough one in PBEsol, which in a charged cell gives a BRMIX warning, as it starts from neutral atoms. Every run is a single point at a structure that r²SCAN relaxed in our DFT code, in a cell that a learned potential had quenched. A defect's structure is a minimum from a search about one site. It needn't be the lowest there, nor its charge the stable one. The cell has one defect for about 100 O, and a uniform background cancels any charge. Its O are matched to the perfect film's by the least movement, which also names any vacant site, and a distance from the defect is from the nearest of that site and its H. r²SCAN and LAK are meta-GGAs, and HSE06 is a screened hybrid. A quadrupole coupling, as NMR sees it, is C_Q = eQV_zz/h, where V_zz is the largest principal value in size of the electric field gradient at the nucleus, with the atoms at rest and no spin. η is that tensor's asymmetry, from 0 to 1, and near 1 the sign of C_Q means little. Q is 2.85783 for ²H, −25.58 for ¹⁷O, 772 for ¹¹⁵In, 107 for ⁷¹Ga and 122 for ⁶⁷Zn, in mb (Pyykkö, Mol. Phys. 116, 1328, 2018), the last good to 8%. The cores are frozen, so their polarisation is left out. The atoms described are any H, any hydroxyl's O, the nearest metal to any H on metal and, where electrons are trapped, the nearby metal or pair of metals whose spheres gain most s electrons in r²SCAN. Beside an H, those must also match the metals that hold the electrons in our DFT code. If that leaves no O or no metal, the most changed one is added, which is that within 4 Å whose 1s level the defect moves most, up or down. In, Ga and Zn count as bonded to O within 2.65, 2.35 and 2.5 Å, and to H within 2.45, 2.2 and 2.25, and H to O within 1.3.", "film's_making": "The film is modelled by 7 cubic, periodic and stoichiometric cells of 168 atoms, with no surface and no hydrogen of their own. A learned potential cooled each from a melt, at 10 K/ps from 1,900 to 700 K, at no pressure. 1 more of this film's cells was dropped for beginning to crystallise. r²SCAN relaxed the cells to zero pressure, though a cube keeps a shear stress of about 1 GPa, and aged them: it put a vacancy (neutral, and +2) or a proton at each O, or a hydride beside each metal atom, relaxed, undid that and relaxed again, and kept any form that was over 0.04 eV lower with no O–O or metal–metal bond. A wider search can still find lower ones. A sputtered or ALD film isn't made so, and its structure may differ.", "known_errors": "Against PySCF's r²SCAN with all electrons in 11 small molecules, the gradients at In, Ga and Zn were on average 10 to 12% too small with the usual potentials, and 2 to 4% with semicore ones, which free the next s and p shells. With either they were about 4% too small at O, and 3% too large at H. In four cells of amorphous InGaZnO₄, semicore potentials raised In's by 10%, Ga's by 9% and Zn's by 4%. No value here is corrected for that. In five defects' cells with the usual potentials, a cutoff of 600 eV or four k-points moved an element's in r²SCAN by under 1% on average. No larger cell was tried, and no second code has repeated a film.", "lab_check": "Against seven measured couplings of Zn, Ga and O in crystalline oxides and hydroxides, r²SCAN's median miss was 20%, which misses our bar of 15%, LAK's 20% and HSE06's 18%. r²SCAN's were 20 to 26% too small at three Ga, 43% at the one Zn, and up to 17% too large at three O. With semicore potentials, which we tried afterwards, its median miss was 18%. We found none at In or H, or in a film.", "series": "Quadrupole couplings: single H atoms in oxygen vacancies in amorphous In–Ga–Zn oxide (In:Ga:Zn = 3:1:2)", "cell": {"name": "cell 1, site 154, from a later search", "atoms_with_no_defect": "In36 Ga12 Zn24 O96", "side_Å": 12.97, "film's_density_g/cm³": 6.19}, "charge": "−1", "hydrogen_is": "H on metal", "metals_about_the_vacant_site_in_the_perfect_film": "InGaZn2", "atoms_within_4_Å_of_the_defect_or_described_below,_by_their_numbers_in_this_cell,_xyz_in_Å": "the vacant site: 0.36 -0.09 0.86; H 167: 0.00 0.00 0.00; Zn 68: -1.02 1.25 0.09; Ga 41: 1.35 0.53 2.45; Zn 52: -0.39 -1.15 2.47; In 17: 1.46 -0.69 -1.30; O 89: 1.71 1.51 -1.33; O 112: -0.28 -1.48 -2.31; O 83: -2.32 -1.62 -0.31; O 105: -2.03 1.26 -1.57; O 161: 2.45 1.79 1.50; O 110: 1.30 -2.72 -0.38; O 76: -0.42 -2.96 1.89; O 96: 3.32 -0.42 -0.25; In 10: -0.83 -3.03 -0.61; O 128: -0.42 3.12 0.62; In 4: -2.24 -0.65 -2.28; O 74: 0.38 1.73 3.58; Ga 47: 3.15 1.41 -0.16; O 160: -2.16 -0.32 3.16; O 109: -2.85 1.82 0.82; O 144: 2.65 -0.37 3.52; Zn 54: 1.44 -3.47 1.39; Zn 49: 0.05 3.45 2.69", "about_this_form": ["A wider search in r²SCAN has since found a lower form at this site and charge.", "In r²SCAN this form's highest filled level lies over the conduction edge or within 0.3 eV of it, so in a larger cell the band may take its electrons.", "The perfect film here is a lower form of the cell, to which the search for this defect led.", "Its H is bonded as at charge +1, and metals nearby trap the two further electrons. Except in Ga-rich films with no In, such forms nearly always lie over their site's form at +1 in HSE06, even with the Fermi level at the conduction edge."], "nuclei": [{"nucleus": "²H of atom 167", "is": "an H on metal", "neighbours_(and_how_many_O_each_metal_has)": "Zn at 1.62 Å (3 O), In at 2.07 Å (5 O); nearest O at 2.64 and 2.76 Å", "C_Q_MHz": {"r²SCAN": 0.067, "LAK": 0.069, "HSE06": 0.069}, "η": {"r²SCAN": 0.15, "LAK": 0.15, "HSE06": 0.15}}, {"nucleus": "¹⁷O of atom 83", "is": "the most changed O within 4 Å", "neighbours_(and_how_many_O_each_metal_has)": "Ga at 1.86 Å (4 O), In at 2.08 Å (6 O), In at 2.20 Å (6 O)", "from_the_defect_Å": 2.85, "in_the_perfect_film": "Ga at 1.89 Å (4 O), Zn at 2.06 Å (4 O), In at 2.17 Å (6 O), In at 2.49 Å (6 O)", "moved_from_there_Å": 0.3, "in_the_perfect_film_in_r²SCAN": {"C_Q_MHz": 3.34, "η": 0.84}, "C_Q_MHz": {"r²SCAN": -4.41, "LAK": -4.15, "HSE06": -4.59}, "η": {"r²SCAN": 0.67, "LAK": 0.64, "HSE06": 0.69}}, {"nucleus": "⁶⁷Zn of atom 68", "is": "the nearest metal to an H on metal", "neighbours": "O at 1.94, 2.04 and 2.06 Å; H at 1.62 Å; nearest metal In at 3.02 Å", "from_the_defect_Å": 1.62, "in_the_perfect_film": "O at 1.88, 1.98, 1.99 and 2.11 Å; nearest metal Zn at 2.96 Å", "moved_from_there_Å": 0.21, "in_the_perfect_film_in_r²SCAN": {"C_Q_MHz": 21.4, "η": 0.57}, "C_Q_MHz": {"r²SCAN": 25.1, "LAK": 25.8, "HSE06": 25.9}, "η": {"r²SCAN": 0.6, "LAK": 0.6, "HSE06": 0.63}}, {"nucleus": "⁷¹Ga of atom 41", "is": "a metal with a share of the trapped electrons", "neighbours": "O at 1.91, 1.91 and 1.93 Å; nearest metal Zn at 2.42 Å", "from_the_defect_Å": 1.98, "in_the_perfect_film": "O at 1.85, 1.85, 1.87 and 1.89 Å; nearest metal Ga at 3.13 Å", "moved_from_there_Å": 0.25, "s_electrons_gained_in_r²SCAN": 0.13, "in_the_perfect_film_in_r²SCAN": {"C_Q_MHz": -9.1, "η": 0.96}, "C_Q_MHz": {"r²SCAN": -16.4, "LAK": -18.1, "HSE06": -18.1}, "η": {"r²SCAN": 0.95, "LAK": 0.85, "HSE06": 0.85}}, {"nucleus": "⁶⁷Zn of atom 52", "is": "a metal with a share of the trapped electrons", "neighbours": "O at 1.90, 2.08 and 2.35 Å; nearest metal Ga at 2.42 Å", "from_the_defect_Å": 2.07, "in_the_perfect_film": "O at 1.89, 2.00, 2.03 and 2.06 Å; nearest metal Zn at 2.96 Å", "moved_from_there_Å": 1.07, "s_electrons_gained_in_r²SCAN": 0.11, "in_the_perfect_film_in_r²SCAN": {"C_Q_MHz": -15.4, "η": 0.63}, "C_Q_MHz": {"r²SCAN": 32.9, "LAK": 34.1, "HSE06": 34.3}, "η": {"r²SCAN": 0.93, "LAK": 0.92, "HSE06": 0.95}}], "other_atoms_within_4_Å": {"columns": "the atom (and its neighbours), its distance from the defect in Å, C_Q in MHz in the perfect film in r²SCAN, the same here in r²SCAN, LAK and HSE06, and η here in r²SCAN", "rows": ["In 17 (5 O and 1 H, was 6 O) 2.07 -168 -164 -160 -174 0.37", "O 89 (InGa2) 2.64 4.75 4.55 4.27 4.74 0.73", "O 112 (In3Zn) 2.76 -2.21 -2.33 -2.15 -2.53 0.67", "O 105 (In2Zn2, was In2Zn) 2.86 4.36 2.36 2.18 2.48 0.44", "O 161 (InGa2) 2.88 5.93 6.10 5.69 6.30 0.50", "O 110 (In2Zn2) 3.04 -1.65 -1.67 -1.58 -1.69 0.74", "O 76 (In2Zn2, was InZn2) 3.14 3.95 2.84 2.74 2.98 0.87", "O 96 (InGaZn) 3.18 4.46 4.54 4.22 4.77 0.13", "In 10 (6 O) 3.20 279 288 286 302 0.29", "O 128 (InGaZn2) 3.21 -2.74 -2.49 -2.45 -2.53 0.28", "In 4 (6 O) 3.26 297 -183 -183 -191 0.85", "O 74 (InGaZn) 3.28 5.27 3.24 3.12 3.55 0.71", "Ga 47 (4 O) 3.33 7.3 8.3 8.5 8.9 0.72", "O 160 (In2Zn2) 3.42 1.55 -1.55 -1.44 -1.75 0.98", "O 109 (InZn3) 3.48 1.90 -2.40 -2.18 -2.60 0.80", "O 144 (In3Ga) 3.52 -3.19 -1.43 -1.34 -1.45 0.25", "Zn 54 (4 O) 3.58 -17.6 -20.6 -20.7 -21.6 0.36", "Zn 49 (4 O) 4.00 24.4 21.8 22.3 22.3 0.52"]}, "run_times": ["r²SCAN ground state, with core levels and field gradients, in VASP, 2 runs (168 atoms): 1,114 to 1,673 s each on 16 vCPUs (AMD EPYC, Intel Xeon).", "LAK ground state, with core levels and field gradients, in VASP (168 atoms): 934 s on 16 vCPUs (AMD EPYC).", "HSE06 ground state, with core levels and field gradients, in VASP (168 atoms): 3,097 s on 16 vCPUs (Intel Xeon)."]}